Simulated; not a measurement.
{"formula": "Ba2HfO4", "space_group": "I4/mmm", "property": "point defect", "of": {"defect": "Nb on Hf's site"}, "method": {"name": "r²SCAN supercell at one k-point, searched from several starting structures in PBEsol, relaxed in VASP, given its energies by single points in our DFT code, corrected for its size, and set against HSE06's band edges", "program": "VASP 6.6.1 for the supercells' structures, with our DFT code for their energies, our DFT code for the band edges and the permittivity, and pydefect 0.10.1 for the correction", "known_error": "Twenty donors' levels were 0.15 eV from measured ones on average, but the seven deeper than 0.1 eV were 0.4 off and the worst 1.4; formation energies were 0.5 eV off for Schottky and Frenkel pairs, nearly all in halides, and a like calculation of neutral oxygen vacancies was 0.8 eV off. All those tests but the oxygen vacancies' had VASP's energies for the supercells, and not our DFT code's. The cells weren't relaxed again in our DFT code, which would usually change the energies only slightly. A capture's relaxation and emission peak are more sensitive to that."}, "notes": ["Charges from +1 to −3 were calculated, in a supercell of 63 atoms whose images lie 11.1 Å apart. There, at one mean-value k-point, away from Γ, VASP relaxed 18 defect structures with PBEsol, and then, with r²SCAN, the best at each charge that the defect held. A relaxation stops, often at its first step in the second functional, once it is predicted to gain under 4 meV more in the first or 8 meV in the second, and that gain is counted. One that runs out of steps may have up to 50 meV left. The size correction (after Kumagai and Oba) uses a static permittivity of 19 to 34 by axis.", "The remaining notes are on the crystal's structure and ground state.", "The gap in r²SCAN is typically 20 to 30% too narrow, by our tests."], "caution": "Some of these results are doubtful; see the notes after them.", "values": {"host_band_gap_eV": 4.85, "stable_charges": [1, 0, -1, -2], "transition_levels": [{"charges": "+1/0", "above_valence_band_eV": 3.98, "below_conduction_band_eV": 0.87}, {"charges": "0/-1", "above_valence_band_eV": 4.52, "below_conduction_band_eV": 0.34}, {"charges": "-1/-2", "above_valence_band_eV": 4.83, "below_conduction_band_eV": 0.02}], "formation_energy_with_fermi_level_at_valence_band_top_eV": {"+1": -3.75, "0": 0.24, "-1": 4.75, "-2": 9.59}, "formation_energy_with_fermi_level_in_mid_gap_eV": -1.32, "growth_for_these_energies": {"favours_the_defect": "most", "chemical_potentials_from_elements_at_0_K_eV": {"Nb": 0.0, "Hf": -2.77}, "in_equilibrium_with": ["elemental Nb", "solid Ba₆Nb₂O₁₁ (structure by analogy)", "solid Ba₃Nb₂O₇ from OQMD"]}, "unpaired_electrons": {"+1": 0, "0": 1, "-1": 2, "-2": 3}, "capture_of_a_carrier": {"charge_before": 0, "captures": "hole", "zero_phonon_line_eV": 3.98, "relaxation_energy_eV": 0.97, "mean_phonon_energy_meV": 82, "huang_rhys_factor": null, "classical_barrier_to_nonradiative_capture_eV": null, "emission_peak_if_radiative_eV": 3.01, "emission_width_at_300_K_eV": 0.69}}, "structure": {"cell": {"a": 4.166, "c": 13.482}, "sites": [["Ba", "4e", 0, 0, 0.3524], ["Hf", "2a", 0, 0, 0], ["O", "4c", 0, 0.5, 0], ["O", "4e", 0, 0, 0.1561]], "relaxed_in": "r²SCAN", "starting_structure": "a calculated one from the Materials Project"}, "ground_state": {"method": "r²SCAN", "program": "our DFT code", "energy_above_hull_meV_per_atom": 0, "magnetic_order": "none"}, "notes_on_the_results": {"notes": ["Aligned by the mean electrostatic potential, HSE06's valence-band top lies 0.73 eV below r²SCAN's, and its conduction-band bottom 0.28 eV above r²SCAN's, whose gap is 3.84 eV with the supercell's settings. These values leave out spin–orbit coupling, which hardly changes the ground state's gap. Unless it is said below, a deep level stays put while those edges move, so its depth changes by that edge's shift.", "The formation energies and levels are from single points in our DFT code with r²SCAN, at the same k-point, on the structures that VASP relaxed: the perfect cell's and the defect's at charges of +1, 0, −1, −2 and −3. The elements' energies are our DFT code's too, as the chemical potentials are. The structures, the spins, the orbitals that decide which states count and the relaxation that follows a capture are VASP's. So are r²SCAN's own gap and band edges above, and the energy by which the perfect crystal traps a carrier, which therefore compares only roughly with the energies here.", "At a charge of +1, it has 6 O at 2.01 to 2.04 Å, where Hf had 6 O at 2.09 Å. At a charge of 0, with one unpaired electron and 80% of the atoms' spin on one Nb, it has 6 O at 2.03 to 2.11 Å, where Hf had 6 O at 2.09 Å. At a charge of −1, with two unpaired electrons and 83% of the atoms' spin on one Nb, it has 6 O at 2.11 to 2.16 Å, where Hf had 6 O at 2.09 Å. At a charge of −2, with three unpaired electrons and 79% of the atoms' spin on one Nb, it has 6 O at 2.16 to 2.22 Å, where Hf had 6 O at 2.09 Å.", "At a charge of 0 the defect can capture a hole from the valence-band top, which frees 3.98 eV. The atoms then move, by 1.3 amu^½ Å in mass-weighted distance, and give 0.97 eV to phonons, so the emission peaks at 3.01 eV. Of that relaxation, 0.42 eV is the correction for the cell's size, mostly for the ions' polarisation beyond it. The motion and its forces are only those within the cell. By the forces that set off that motion, the phonons' mean energy is 82 meV. That makes the band 0.66 eV wide at half its height in the cold, and 0.69 eV at 300 K. The classical barrier to capture and the Huang–Rhys factor are too sensitive to the small forces that were left on the initial structure to be given. Any error in HSE06's gap passes into these energies. Stiff modes rule the phonons' mean energy, so a Huang–Rhys factor made from it would be a lower bound. The hole is taken from its band's edge, though by this method it first traps itself in this crystal, by 0.45 eV, which would lower the zero-phonon line by as much. In our tests in GaN, this method's emission peaks were 0.15 to 0.9 eV too low.", "Where Nb has a partly filled d or f shell, its levels are less sure, since r²SCAN misplaces such a shell. That near the conduction-band bottom, and at so high a charge, (−1/−2) may not lie in the gap at all, given the error of the correction for the cell's size.", "With the Fermi level at the valence-band top, the formation energy is 15.89 eV at a charge of −3. By these runs that charge is never stable, and in a larger cell the defect may not keep it.", "O₂ is taken as no richer than at 1000 K and 1 bar, and all else is at 0 K. With the Fermi level less than 3.75 eV above the valence-band top, or less than 0.10 eV below the conduction-band bottom, its energy is below zero, so it would form until it had pushed the Fermi level back.", "The level (−1/−2) lies inside r²SCAN's own conduction band, and would leave the gap if it moved with that edge to HSE06's. Each charge's spin was chosen in PBEsol, at a k-point that splits degenerate levels, so a higher one may be the true one. Only the nearest neighbours are listed, so longer bonds may be left out. HSE06 often makes so wide a gap too narrow, by a few tenths of an eV or, in the widest, by over 2 eV, so levels may lie further from one edge or both than is given, and one just inside the true gap may be missed. The edges' error also passes into the formation energies of charged states, and of those with a shallow or localised carrier."]}, "run_times": {"this_property": ["Our DFT code, r²SCAN single point, 7 runs: from 5 s (7 atoms, 72 k-points) to 2.8 min (63 atoms, 1 k-point, spin-polarised, charged cell) on 4 vCPUs, summing to 9.5 min.", "Our DFT code, HSE06 single point with band energies (7 atoms, 75 k-points, bands at 6 k-points): 46 s on 16 vCPUs (AMD EPYC).", "Our DFT code, r²SCAN single point with band energies (7 atoms, 147 k-points, bands at 4 k-points): 6 s on 4 vCPUs (AMD EPYC).", "Our DFT code, r²SCAN DFPT Γ-point phonons, permittivity and Born charges with their ground state (7 atoms, 72 k-points, further k-points of its own for the field's response): 35 s on 4 vCPUs (AMD EPYC).", "pydefect, finite-size charge corrections, 22 runs: 2 to 3 s each on 4 vCPUs, summing to 49 s.", "Its runs, timed or not, include those on the perfect crystal, and any on an element, but not those behind its hull of competing phases."]}}